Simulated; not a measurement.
{"material": "MgPd3", "structure_type": "space group Pm-3m", "space_group": "Pm-3m (221)", "method": "Plane-wave PAW DFT, on a perfect, fully ordered crystal. r²SCAN, PBEsol and RPBE each relaxed it at 0 K within its space group, and searched its primitive cell for a lower electronic or magnetic state. Each keeps its own lattice. The main method is r²SCAN, whose lattice and moments any further method takes, with no such search. Spin–orbit coupling is left out unless it's named. Each film or square line is a flawless single crystal at 295 K, with the bulk's bands, and with walls that are assumed to scatter every electron diffusely. Grain boundaries, liners, surface states and confinement are left out, so the narrowest widths only show that model's limit. It's solved in the relaxation-time approximation, in which each state takes the transport time of the nearest patch of the Fermi surface in the bulk's full Boltzmann solution for scattering by phonons. A mean is over 192 evenly spread orientations, as for long grains in series.", "lab_check": "This model passed its lab check on elemental metals' films. With diffuse faces the main method differed from 16 measured rises in resistivity of thin single-crystal films, of 6 elemental metals and nearly all from one laboratory, by 39% on average (12 too low), where our limit for passing is 50%, and gave about half of the one magnet's. It differed from 12 less certain values by a factor of 1.5 on average. An earlier study of this model missed a stricter limit on more films. Lines are unchecked. No compound has a firm check.", "conventional_cell_by_method": {"r²SCAN": {"a_A": 3.9314}, "PBEsol": {"a_A": 3.9062}, "RPBE": {"a_A": 4.0096}}, "primitive_cell_in_r²SCAN": {"vectors_A": [[3.9314, 0.0, 0.0], [0.0, 3.9314, 0.0], [0.0, 0.0, 3.9314]], "fractional_sites": [["Mg", 0.0, 0.0, 0.0], ["Pd", 0.0, 0.5, 0.5], ["Pd", 0.5, 0.0, 0.5], ["Pd", 0.5, 0.5, 0.0]]}, "largest_difference_from_a_fuller_solution_on_the_Cartesian_axes_at_5_to_20_nm_percent": {"r²SCAN": 0.2, "PBEsol": 0.3, "RPBE": 0.4, "r²SCAN with spin–orbit coupling": 0.5}, "widths_nm": [2, 3, 4, 5, 7, 10, 15, 20, 30, 50], "mean_resistivity_uohm_cm": {"r²SCAN": {"bulk": 8.29, "film": [28.9, 23.0, 19.8, 17.8, 15.4, 13.4, 11.8, 10.9, 10.0, 9.29], "line": [53.1, 39.1, 31.9, 27.5, 22.3, 18.3, 15.0, 13.4, 11.6, 10.3]}, "PBEsol": {"bulk": 9.0, "film": [28.2, 22.7, 19.7, 17.8, 15.5, 13.7, 12.2, 11.4, 10.5, 9.9], "line": [50.0, 37.1, 30.5, 26.5, 21.7, 18.1, 15.1, 13.6, 12.0, 10.8]}, "RPBE": {"bulk": 9.36, "film": [30.8, 24.7, 21.3, 19.2, 16.7, 14.6, 12.9, 12.0, 11.1, 10.4], "line": [55.5, 41.0, 33.6, 29.1, 23.7, 19.6, 16.2, 14.5, 12.8, 11.3]}, "r²SCAN with spin–orbit coupling": {"bulk": 8.96, "film": [30.2, 24.1, 20.8, 18.7, 16.2, 14.2, 12.5, 11.6, 10.7, 9.96], "line": [54.7, 40.4, 33.0, 28.5, 23.2, 19.1, 15.8, 14.1, 12.3, 10.9]}}, "least_and_most_of_the_orientations_tried_in_r²SCAN_uohm_cm": {"film": {"5 nm": [15.7, 21.0], "10 nm": [12.4, 14.8], "20 nm": [10.5, 11.4]}, "line": {"5 nm": [25.1, 30.6], "10 nm": [17.3, 19.7], "20 nm": [13.0, 14.0]}}, "by_top_face_in_r²SCAN_uohm_cm": {"(001), with the current along [100]": {"film": {"5 nm": 16.5, "10 nm": 12.8, "20 nm": 10.6}, "line": {"5 nm": 26.7, "10 nm": 18.0, "20 nm": 13.1}}, "(001), with the current at right angles to [100]": {"film": {"5 nm": 16.5, "10 nm": 12.8, "20 nm": 10.6}, "line": {"5 nm": 26.7, "10 nm": 18.0, "20 nm": 13.1}}, "(110), with the current along [001]": {"film": {"5 nm": 18.7, "10 nm": 13.8, "20 nm": 11.0}, "line": {"5 nm": 27.0, "10 nm": 18.2, "20 nm": 13.3}}, "(110), with the current at right angles to [001]": {"film": {"5 nm": 21.0, "10 nm": 14.8, "20 nm": 11.4}, "line": {"5 nm": 27.0, "10 nm": 18.1, "20 nm": 13.3}}, "(111), with the current along [10-1]": {"film": {"5 nm": 18.5, "10 nm": 13.6, "20 nm": 11.0}, "line": {"5 nm": 27.1, "10 nm": 18.1, "20 nm": 13.2}}, "(111), with the current at right angles to [10-1]": {"film": {"5 nm": 18.5, "10 nm": 13.6, "20 nm": 11.0}, "line": {"5 nm": 28.2, "10 nm": 18.6, "20 nm": 13.5}}}, "mean_resistivity_of_a_10_nm_line": {"range_across_methods_as_percent_of_their_mean": 8.0, "over_copper's_in_the_same_functional": {"r²SCAN": 2.25, "PBEsol": 2.25, "RPBE": 2.26, "r²SCAN with spin–orbit coupling": 2.35}}, "mean_resistivity_of_a_5_nm_line": {"range_across_methods_as_percent_of_their_mean": 9.2, "over_copper's_in_the_same_functional": {"r²SCAN": 1.89, "PBEsol": 1.85, "RPBE": 1.88, "r²SCAN with spin–orbit coupling": 1.96}}, "run_times": ["r²SCAN relaxation of the crystal, with a search for lower electronic states, in the DFT code (4 atoms): 16 s on 32 vCPUs (AMD EPYC).", "PBEsol relaxation of the crystal, with a search for lower electronic states, in the DFT code (4 atoms): 13 s on 32 vCPUs (AMD EPYC).", "RPBE relaxation of the crystal, with a search for lower electronic states, in the DFT code (4 atoms): 28 s on 32 vCPUs (AMD EPYC).", "r²SCAN phonons and phonon-limited resistivity, in the DFT code (4 atoms): 418 s on 32 vCPUs (AMD EPYC).", "PBEsol phonons and phonon-limited resistivity, in the DFT code (4 atoms): 182 s on 32 vCPUs (AMD EPYC).", "RPBE phonons and phonon-limited resistivity, in the DFT code (4 atoms): 255 s on 32 vCPUs (Intel Xeon).", "r²SCAN with spin–orbit coupling phonons and phonon-limited resistivity, in the DFT code (4 atoms): 1,039 s on 32 vCPUs (AMD EPYC)."]}